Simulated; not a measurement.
{"formula": "Sc2Fe", "space_group": "I4/mmm", "property": "magnetocrystalline anisotropy and orbital moments", "method": {"name": "r²SCAN with spin–orbit coupling, in the projected form, by second variation, summed by tetrahedra", "program": "dft", "known_error": "On 20 ferromagnetic metals in our tests, given their measured structures and orders, it had the measured easy direction for 16 and the anisotropy constant within a factor of two for 10, but another order can reverse its sign. r²SCAN has no unique form for spins that can tilt. On 60 random magnets with small cells, in the DFT code but with smearing, older PAW data and coarser k-meshes, the spin–orbit part in its multicollinear form, which we trust less, differed from the projected form's by a median of 21%, and had the other sign for 6. In the projected form, second variation came within 10% of self-consistent runs for 56 of the 58 of those that had both."}, "notes": ["In the calculated order, spins are opposed in half of the Fe–Fe pairs at 3.14 Å and in half at 4.44 Å. The real crystal's pattern can be another.", "The anisotropy is for 0 K, and includes the dipolar energy. We haven't tested the orbital moments against measurements.", "The remaining notes are on the crystal's structure and ground state.", "r²SCAN puts the magnetic metals Cr, Fe and Co too low in energy beside many of their compounds, so one that has been made can seem unstable, most of all where that element is among its competing phases."], "caution": "The crystal's structure or ground state is in some doubt; see the notes after the results.", "values": {"anisotropy_constant_MJ_per_m3": 0.0053, "anisotropy_energy_meV_per_magnetic_atom": 0.0018, "easy_axis": "[1 −1 0]", "hard_axis": "[110]", "direction_is_clear_of_the_k_point_error": true, "orbital_moments_μB": {"spins along [1 −1 0]": {"Fe": 0.011}, "spins along c": {"Fe": 0.007}}}, "structure": {"cell": {"a": 3.136, "c": 11.348}, "sites": [["Sc", "4e", 0, 0, 0.3698], ["Fe", "2a", 0, 0, 0]], "relaxed_in": "r²SCAN", "starting_structure": "a calculated one, made by putting other elements into a structure from the Materials Project or the Crystallography Open Database and relaxing it with the learned potential PET-OMat"}, "ground_state": {"method": "r²SCAN", "program": "dft", "energy_above_hull_meV_per_atom": 110, "magnetic_order": "antiferromagnetic", "kind_of_order_is_decided_in_this_method": false}, "notes_on_the_results": {"notes": ["Spin–orbit coupling is added to the collinear state by second variation. In r²SCAN the spin moments within atomic spheres are Sc ±0.04, Fe ±0.53 μB.", "The easiest direction is [1 −1 0]. Spins along c cost 0.0018 meV per magnetic atom more, and along [110], the hardest, 0.0027. The barrier between the first two is K = 0.0053 MJ/m³, to within about 0.0010 from the k-points and how they are summed. The order has less symmetry than the crystal, and this is for the domain whose spins are reversed by the shortest step along [1 −1 0] and kept by that along [110].", "In meV per magnetic atom, the energy along c less that along [1 −1 0] is made of +0.0011 from spin–orbit coupling in second variation with smearing, +0.0007 from removing the smearing and +0.0000 from the dipolar fields between the atoms (without a sample's shape). Half the change in each element's spin–orbit energy is Sc +0.0001, Fe +0.0010. That splits what two elements cause together equally between them, and would add up to the first part if second order were exact. The shares leave out what removing the smearing adds, so they are at best a rough guide to which element causes the anisotropy.", "Orbital moments are means over a site's atoms, projected on orthogonalised (Löwdin) atomic orbitals, in second variation, and positive where parallel to the atom's spin.", "The dipolar part is summed over the spin density of the run without spin–orbit coupling. It leaves out each atom's field on itself, taking an atom to be all the points that lie nearest to it. With touching spheres as the atoms, it would be +0.0001 meV per magnetic atom, in place of +0.0000.", "In its projected form, r²SCAN sees the spin density only along the direction that is being tested, so a tilt of the spins away from that direction has no exchange field.", "The moments in this calculation differ from the ground state's by up to 0.16 μB, so it may be in another electronic state, with another anisotropy.", "The finest k-mesh has 2,400 points. The directions' energies are summed on it by tetrahedra, which have no smearing but converge more slowly with the k-mesh. The density, the spin and orbital moments and the elements' shares have a Gaussian smearing of 0.1 eV. The PAW data and the cutoff, of 561 eV, are the defaults of the DFT code.", "The remaining notes are on the crystal's structure and ground state.", "The magnetic order is undecided, since the lowest states are too close to rank with confidence. DFT often gives a metal weak moments that the real one lacks, so this one's may not be real."]}, "run_times": {"this_property": ["r²SCAN single point (12 atoms, 300 k-points, spin-polarised): 88 s on 8 vCPUs (Intel Xeon).", "NumPy and SciPy, dipolar sum over the spin density: 8 s on 8 vCPUs (Intel Xeon).", "r²SCAN single point with force-theorem magnetic anisotropy, continued from the converged state (12 atoms, 300 k-points, 2,400-point k-mesh for the non-self-consistent bands, spin-polarised): 15 min on 8 vCPUs (Intel Xeon).", "Together these used 2.2 vCPU-hours."]}}